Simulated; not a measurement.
{"formula": "Ta5Rh4Pd", "space_group": "P4/mmm", "property": "optical response and colour of a metal", "method": {"name": "r²SCAN", "program": "dft", "known_error": "In our tests on 21 metals, its reflectance near 633 nm missed the measured one by 4 percentage points in the median, but by 19 to 28 in copper, TiN and AuAl₂, and in an earlier test by 38 in VN."}, "notes": ["The spectrum is that of independent particles, without local fields or spin–orbit coupling. The free electrons' damping isn't calculated, but taken as 0.1 eV. The transitions between bands are smeared by 0.1 eV, and their lifetimes, which would smooth peaks and dips, are left out.", "A reflectance is a flat surface's at normal incidence, and the colour is that of its mirror reflection in daylight. They and ε are means over polarisations. The film is free-standing and has that mean ε, and the sunlight is AM1.5G. The sphere is far smaller than the wavelength, and a value for a range is a mean over photon energy. The dip is the lowest clear local minimum from 390 to 750 nm, and its place is only rough.", "The lowest plasmon is taken as the first energy at which ε₁ rises through zero with an ε₂ under 2, or under 5 if that zero is sharp. The strongest peak of energy loss can lie far higher. Over 8 eV ε₁ often grazes zero, so the plasmon can be many eV wide, and another zero could have counted. Its energy hasn't been tested against measurement."], "structure": {"cell": {"a": 2.844, "c": 19.42}, "sites": [["Ta", "1a", 0, 0, 0], ["Ta", "2g", 0, 0, 0.1977], ["Ta", "2g", 0, 0, 0.3949], ["Rh", "2h", 0.5, 0.5, 0.0984], ["Rh", "2h", 0.5, 0.5, 0.297], ["Pd", "1d", 0.5, 0.5, 0.5]], "relaxed_in": "r²SCAN", "starting_structure": "a calculated one from the Alexandria database"}, "values": {"unscreened_plasma_energy_of_free_electrons_eV": 6.3, "least_unscreened_plasma_energy_over_polarisations_eV": 5.38, "polarisation_of_plasmon_and_onset": "across c", "lowest_plasmon_eV": 14.32, "interband_onset_eV": null, "reflectance_percent": {"450 nm": 57, "550 nm": 58, "633 nm": 54, "650 nm": 53}, "permittivity_at_633_nm": {"ε1": 2.5, "ε2": 24}, "dip_in_reflectance": {"wavelength_nm": 660, "reflectance_percent": 53}, "interband_ε2": {"0.5 eV": 68, "0.75 eV": 33, "1 eV": 26, "1.25 eV": 22, "1.5 eV": 22, "2 eV": 24, "3 eV": 17, "5 eV": 13}, "colour_CIELAB": {"L*": 80, "a*": -4, "b*": 0, "C*": 4}, "sunlight_absorbed_by_an_opaque_piece_percent": 35, "daylight_through_a_10_nm_film_percent": 16, "width_of_hyperbolic_range_eV": 0.0, "absorption_of_a_small_sphere_in_water_um2_per_um3": {"400 to 700 nm": 12, "700 to 1350 nm": 5.5}, "mean_interband_ε2_from_800_to_2500_nm": 30}, "ground_state": {"method": "r²SCAN", "program": "dft", "energy_above_hull_meV_per_atom": 42, "magnetic_order": "none"}, "notes_on_the_results": {"notes": ["The free electrons' plasma energy is 6.30 eV (6.7 across c and 5.4 along c). The plasmon is given for light polarised across c, where the crystal conducts best. That polarisation's ε₁ first rises through zero at 1.79 eV, but with an ε₂ of 27 that is too damped to count as a plasmon. The lowest zero that is sharp, or has little loss, is the plasmon at 14.32 eV.", "Up to 8 eV, the mean ε₂ of the transitions between bands has a local peak of 27 at 2.2 eV. For light polarised across c, the ε₂ of the transitions between bands is already over 1 at 0.3 eV, the lowest energy that is looked at, so no onset is given. A clear window, in which it stays under 1 just above the plasmon, is looked for only where the plasmon lies under 5 eV.", "At 633 nm, by axis, ε is 1.7 + 30i across c and 3.9 + 14i along c. Depending on the polarisation, it reflects 59% across c and 44% along c, a contrast of 15 points.", "The absorption of a small sphere of it in water has no strong, clear peak between 0.5 and 5 eV, but rises to 41 μm² per μm³ by 5 eV. The sphere's plasmon needs ε₁ near −3.5 and a small ε₂.", "From 2.13 eV to 5.07 eV, ε₁ is negative for one polarisation and positive for another. But to count as hyperbolic it has to be larger in size than ε₂ in both, and no such range is 0.05 eV wide. Within that stretch it comes nearest at 3.68 eV, where ε is −3.8 + 15i across c and 3.5 + 13i along c."]}, "run_times": {"this_property": ["r²SCAN single point with independent-particle optics (10 atoms, 484 k-points, 242-point k-mesh for the optics, 178 bands, k·p interpolation between the k-points): 2.7 min on 4 vCPUs (AMD EPYC)."]}}